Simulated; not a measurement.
{"formula": "Y4TiSi2O9F6", "space_group": "Cmcm", "property": "vacancy", "of": {"defect": "Y vacancy", "site": ["Y", "8g", 0.1301, 0.2071, 0.25], "charge": 0}, "method": {"name": "r²SCAN supercell, relaxed in a fixed cell", "program": "dft", "known_error": "In 25 pure metals the vacancy's energy was 0.3 eV from the measured one on average and up to 1.1 eV off, and five vacancies other than O's in compounds with a gap were 0.2 to 1.1 eV too low; no alloy or metallic compound was checked, and of magnetic compounds only two oxides, whose O vacancies were 0.3 and 0.9 eV too high."}, "notes": ["It is in a supercell of 88 atoms that repeats every 10.6 Å.", "In the compound the chemical potential of Y is at most its element's, and wherever it is lower, the vacancy costs less by as much.", "Only the neutral defect was calculated, though in a crystal with a gap a charged one may cost less.", "An element's sites are numbered in the order in which the structure lists them.", "The remaining notes are on the crystal's structure and ground state.", "In a wide-gap oxide of Ti, V, Nb, Ta, Mo or W, the gap in r²SCAN is typically 0 to 15% below the measured edge of absorption, by our tests."], "values": {"formation_energy_with_its_atom_put_in_its_element_eV": 15.04, "the_same_with_no_atom_moved_eV": 18.55, "element_as": "hcp Y (space group P6_3/mmc, ferromagnetic in r²SCAN, unlike the real metal; the moments lower that metal by about 40 meV per Y atom)", "change_of_net_moment_muB": 1.0}, "structure": {"cell": {"a": 14.89, "b": 10.583, "c": 7.05}, "sites": [["Y", "8g", 0.1301, 0.2071, 0.25], ["Y", "8g", 0.1462, 0.5645, 0.25], ["Ti", "4a", 0, 0, 0], ["Si", "8g", 0.157, 0.8797, 0.25], ["O", "4c", 0, 0.0631, 0.25], ["O", "8g", 0.2086, 0.0147, 0.25], ["O", "8g", 0.2189, 0.7533, 0.25], ["O", "16h", 0.0942, 0.1268, 0.5573], ["F", "4c", 0, 0.3042, 0.25], ["F", "4c", 0, 0.5898, 0.25], ["F", "16h", 0.1417, 0.3873, 0.0618]], "relaxed_in": "r²SCAN", "starting_structure": "a calculated one from the Materials Project"}, "ground_state": {"method": "r²SCAN", "program": "dft", "energy_above_hull_meV_per_atom": 0, "magnetic_order": "none"}, "notes_on_the_results": {"notes": ["Of the sites that DFT relaxed, the cheapest is Y1.", "Relaxing moves the nearest atoms: 3 F by 0.06 to 0.39 Å outwards; 5 O by between 1.20 Å inwards and 0.20 Å outwards. That counts only the distance from the site, and the whole move is up to 2.42 Å. The distances that shorten by 0.4 Å or more, to under 3.6 Å, are 2 F–Ti from 3.67 to 2.03 Å, 1 O–O from 3.15 to 1.35 Å, 1 O–Y from 5.27 to 3.12 Å, 1 O–Si from 3.04 to 2.44 Å, 1 F–Si from 5.06 to 2.93 Å, 1 F–Si from 5.06 to 3.35 Å and 13 more, which may include new bonds.", "The crystal's gap in r²SCAN is 3.29 eV, and the vacancy leaves 1.0 electrons in it, about 0.5 eV above the valence band, and 1.0 empty states in it, about 2.6 eV above the valence band. Further filled levels lie up to about 0.2 eV above the valence band.", "A learned potential (PET-OMat) gave DFT its first guesses. It also pushed the atoms around this vacancy to look for other minima, and the lowest that it reached in that way led DFT to the form that counts. Such a search can miss a still lower one. Eight further starting structures for DFT, on one of the sites, had a new bond between two of the vacancy's anions, or one anion moved into the empty site. Those gave no clearly lower form. Also relaxed: Y1 from a starting structure with an anion in the empty site, 0.18 eV higher (its largest move is F's 1.92 Å and its shortest new contact is O–O at 1.33 Å); Y1 from a starting structure with bonded anions, 0.34 eV higher (its largest move is O's 2.63 Å, its shortest new contact is O–O at 1.37 Å and its highest filled level lies about 0.8 eV above the valence band); Y1 from its first guess, 1.79 eV higher (its largest move is F's 1.00 Å and its shortest new contact is F–Y at 2.36 Å); Y1 from a starting structure with an anion in the empty site, 1.84 eV higher; Y2, 1.86 eV higher; Y1 from a starting structure with bonded anions, 2.09 eV higher; Y1 from a starting structure with an anion in the empty site, 2.35 eV higher."]}, "run_times": {"this_property": ["The learned potential PET-OMat, relaxations of a supercell with a vacancy (87 atoms, 2 defect positions): 3.5 min on 16 vCPUs (AMD EPYC).", "r²SCAN relaxation in a fixed cell, 27 runs (8 k-points): from 39 s (87 atoms, 7 steps) to 4.3 min (87 atoms, spin-polarised, 12 steps) on 16 vCPUs, summing to 51 min.", "r²SCAN single point, 36 runs: from 24 s (44 atoms, 54 k-points) to 2.2 min (87 atoms, 3×3×3 k-mesh, spin-polarised) on 16 vCPUs, summing to 43 min.", "r²SCAN single point (44 atoms, 16 k-points): 20 s on 4 vCPUs (Intel Xeon).", "Together these used 26 vCPU-hours.", "Its runs, timed or not, include those on the perfect crystal, but not any shared ones behind its element's energy."]}}